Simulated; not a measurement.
{"formula": "Ca2PdBi2", "space_group": "C2/m", "property": "plasma frequency and Fermi velocity", "method": {"name": "r²SCAN+rVV10", "program": "The DFT code and BoltzTraP2 26.3.1", "known_error": "In our tests on 28 metals, its plasma frequencies missed the measured ones by 13% in the median and were mostly too high, most of all in the magnets Fe and FeSn, at 1.7 and 2.6 times the measured."}, "notes": ["BoltzTraP2 interpolated the bands from 1639 irreducible k-points. The sums over the Fermi surface are at 300 K, without spin–orbit coupling. The plasma frequency is Drude's, unscreened. All electrons are taken to have one mean free path λ, which isn't calculated. Correlations that make electrons heavier are left out."], "values": {"plasma_frequency_eV": 2.96, "rms_fermi_velocity_1e5_m_per_s": 4.96, "resistivity_times_mean_free_path_1e-16_ohm_m2": 29.7, "lowest_plasma_frequency_eV": 1.99, "highest_plasma_frequency_eV": 3.38, "resistivity_times_mean_free_path_along_best_axis_1e-16_ohm_m2": 22.2, "resistivity_times_mean_free_path_along_worst_axis_1e-16_ohm_m2": 66.5}, "structure": {"cell": {"a": 11.562, "b": 4.579, "c": 11.386, "beta": 115.45}, "sites": [["Ca", "4i", 0.0119, 0, 0.3416], ["Ca", "4i", 0.1736, 0, 0.1155], ["Pd", "4i", 0.3026, 0, 0.6686], ["Bi", "4i", 0.3392, 0, 0.4275], ["Bi", "4i", 0.4589, 0, 0.1215]], "relaxed_in": "r²SCAN+rVV10", "starting_structure": "a calculated one from the Alexandria database"}, "ground_state": {"method": "r²SCAN+rVV10", "program": "dft", "energy_above_hull_meV_per_atom": 55, "magnetic_order": "none"}, "notes_on_the_results": {"notes": ["The plasma frequency is 3.38 eV at 11° from [10−1], 3.31 along b and 1.99 at 10° from [101], with a root mean square of 2.96. On their own k-mesh, these sums have 0.37 states per eV and atom at the Fermi level.", "The resistivity times λ is 22.2 × 10⁻¹⁶ Ω m² along b, 24.5 at 10° from [10−1] and 66.5 at 9° from [101], with a harmonic mean of 29.7."]}, "run_times": {"this_property": ["r²SCAN+rVV10 single point with band energies, 7 runs (10 atoms, 200 k-points): from 15 s (bands at 82 k-points) to 56 s (bands at 1,639 k-points) on 16 vCPUs (AMD EPYC), summing to 3.9 min.", "BoltzTraP2, band interpolation and Boltzmann transport, 4 runs (10 atoms): from 3 s (5 bands, 82 irreducible k-points) to 11 s (6 bands, 1,639 irreducible k-points) on 4 vCPUs (Intel Xeon), summing to 21 s.", "Together these used 64 vCPU-minutes."]}}